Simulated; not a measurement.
{"formula": "Ca2AuN", "space_group": "R-3m", "property": "refractive index and optical absorption", "method": {"name": "r²SCAN by independent particles, moved to HSE06's gap, without excitons, local fields, phonons or spin–orbit coupling", "program": "dft", "known_error": "In our tests on 54 crystals with direct gaps over 1.2 eV, it missed the refractive index measured below the gap by 3% on average, while Abbe numbers were about a quarter too high, and absorption near the edge was often only half the measured."}, "notes": ["If p, d or f levels of Au form a band edge, spin–orbit coupling mixes them, which can brighten a weak or forbidden transition, though not one that parity forbids.", "The onsets share the error of HSE06's gap. In our tests on 150 semiconductors to which it gave 1 to 4 eV, HSE06 missed the measured gap by 0.3 eV on average, and was up to about 1 eV too narrow in ionic ones.", "Coordinates of k are in the reciprocal axes of the conventional cell.", "The remaining notes are on the crystal's structure and ground state.", "With spin–orbit coupling a gap in r²SCAN is usually too narrow, so it needn't be nearer the real one than the gap without."], "caution": "Some of these results are doubtful; see the notes after them.", "structure": {"cell": {"a": 3.632, "c": 21.17}, "sites": [["Ca", "6c", 0, 0, 0.225], ["Au", "3a", 0, 0, 0], ["N", "3b", 0, 0, 0.5]], "relaxed_in": "r²SCAN", "starting_structure": "a calculated one from the Alexandria database"}, "values": {"refractive_index_at_long_wavelengths": 3.15, "electronic_permittivity": 9.92, "refractive_index_at_589_nm": 4.08, "refractive_index_at_589_nm_by_polarisation": {"across c": 4.24, "along c": 3.78}, "birefringence_at_long_wavelengths": 0.2, "birefringence_at_589_nm": 0.456, "abbe_number": null, "onset_of_direct_absorption_at_1_per_μm_eV": 1.47, "onset_above_band_gap_eV": 0.13, "onset_of_direct_absorption_at_10_per_μm_eV": 1.85, "direct_absorption_at_589_nm_per_μm": 21, "efficiency_of_an_ideal_solar_cell_0.5_μm_thick_by_direct_absorption_percent": 28.9}, "ground_state": {"method": "r²SCAN", "program": "dft", "energy_above_hull_meV_per_atom": 18, "magnetic_order": "none"}, "notes_on_the_results": {"notes": ["Every transition is moved up by 0.40 eV, which makes the least direct gap 1.34 eV, as in HSE06. That is also its band gap.", "The transition across r²SCAN's least direct gap, at the zone-boundary point k = (0.5, 0, 0.5), is weak: its Kane energy 2|p|²/m is 0.06 eV, as a mean over polarisations (0.10 across c and 0.00 along c). The first transition at that point whose mean Kane energy is 1 eV or more lies 0.44 eV higher.", "Up to 8 eV, the mean ε₂, smoothed by 0.1 eV, has peaks of 20 at 3.3 eV and 6.4 at 6.5 eV.", "Light of 589 nm lies above the direct gap, so the index there is the real part of a complex one, which we haven't tested and which can change fast with the wavelength. The mean index doesn't rise from 656 nm to 486, where it is 4.13 and 3.72, so it has no Abbe number.", "Sunlight (AM1.5G) offers 35.1 mA/cm² above the band gap of 1.34 eV, of which a film 500 nm thick on a mirror, with no reflection at its front, absorbs 30.2. With only the radiative loss of a perfect absorber with that gap, a film's efficiency would be 28.9%.", "Spin–orbit coupling, which is left out, narrows the least direct gap by 0.12 eV, and may move the onsets by as much.", "The remaining notes are on the crystal's structure and ground state.", "The crystal lies 18 meV per atom above another structure of this formula, a measured one (COD 1510065) in space group Cmcm.", "At its size, the gap in r²SCAN is typically 20 to 40% too narrow, by our tests, and can be under half the real one."]}, "run_times": {"this_property": ["HSE06 single point with band energies (4 atoms, 256 k-points, bands at 2 k-points): 18 s on 16 vCPUs (AMD EPYC).", "r²SCAN single point with independent-particle optics (4 atoms, 400 k-points, 49 bands, k·p interpolation between the k-points): 20 s on 4 vCPUs (AMD EPYC).", "r²SCAN single point with independent-particle optics (4 atoms, 400 k-points, 1 k-point for the optics, 17 empty bands): 6 s on 4 vCPUs (AMD EPYC).", "Together these used 6.5 vCPU-minutes."]}}